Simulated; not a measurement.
{"formula": "Y2Si2O7", "space_group": "P2_1/m", "property": "vacancy", "of": {"defect": "Y vacancy", "charge": 0}, "method": {"name": "r²SCAN supercell, relaxed in a fixed cell", "program": "dft", "known_error": "In 25 pure metals the vacancy's energy was 0.3 eV from the measured one on average and up to 1.1 eV off, and five vacancies other than O's in compounds with a gap were 0.2 to 1.1 eV too low; no alloy or metallic compound was checked, and of magnetic compounds only two oxides, whose O vacancies were 0.3 and 0.9 eV too high."}, "notes": ["It is in a supercell of 88 atoms that repeats every 10.4 Å.", "In the compound the chemical potential of Y is at most its element's, and wherever it is lower, the vacancy costs less by as much.", "Only the neutral defect was calculated, though in a crystal with a gap a charged one may cost less.", "The remaining notes are on the crystal's structure and ground state.", "A real form can lie above another if it is made at high pressure or temperature. DFT can also misrank two forms, as r²SCAN puts rutile above anatase, and hcp Co above bcc.", "The gap in r²SCAN is typically 20 to 30% too narrow, by our tests."], "caution": "Some of these results are doubtful; see the notes after them.", "structure": {"cell": {"a": 5.039, "b": 8.074, "c": 7.342, "beta": 108.82}, "sites": [["Y", "4f", 0.2296, 0.0079, 0.2521], ["Si", "2e", 0.1532, 0.25, 0.5732], ["Si", "2e", 0.7131, 0.25, 0.1326], ["O", "2e", 0.4279, 0.25, 0.1856], ["O", "2e", 0.9288, 0.25, 0.6872], ["O", "2e", 0.9897, 0.25, 0.3354], ["O", "4f", 0.2173, 0.5847, 0.9663], ["O", "4f", 0.3305, 0.0805, 0.5934]], "relaxed_in": "r²SCAN", "starting_structure": "a calculated one from the Materials Project"}, "values": {"formation_energy_with_its_atom_put_in_its_element_eV": 16.42, "the_same_with_no_atom_moved_eV": 17.46, "element_as": "hcp Y (space group P6_3/mmc, ferromagnetic in r²SCAN, unlike the real metal; the moments lower that metal by about 40 meV per Y atom)", "change_of_net_moment_muB": 3.0}, "ground_state": {"method": "r²SCAN", "program": "dft", "energy_above_hull_meV_per_atom": 6, "magnetic_order": "none"}, "notes_on_the_results": {"notes": ["Relaxing moves the nearest atoms: 7 O by between 0.06 Å inwards and 0.42 Å outwards. The only distance that shortens by 0.4 Å or more, to under 3.6 Å, is O–O, from 3.05 to 2.48 Å.", "The crystal's gap in r²SCAN is 6.00 eV, and the vacancy leaves 1.0 empty states in it, about 0.3 eV above the valence band, and 2.0 empty states in it, about 0.8 eV above the valence band. Its filled levels lie up to about 0.3 eV above the valence band.", "Many real oxides, nitrides and halides trap a hole on one or two anions beside a cation's vacancy, and a functional without exact exchange tends to spread it. So such a vacancy's empty levels may lie much deeper in the gap, and nothing here shows that it is a shallow acceptor.", "A learned potential (PET-OMat) gave DFT its first guess, and found no other low minimum by pushing the atoms around this vacancy. From the undistorted crystal, DFT reached the same energy. Four further starting structures for DFT had a new bond between two of the vacancy's anions. Those gave no clearly lower form. Also relaxed: the same site from a starting structure with bonded anions, 1.38 eV higher (its largest move is O's 0.73 Å, its shortest new contact is O–O at 1.56 Å and its highest filled level lies about 0.3 eV above the valence band); the same site from a starting structure with bonded anions, 1.92 eV higher (its largest move is O's 1.12 Å, its shortest new contact is O–O at 1.56 Å and its highest filled level lies about 0.4 eV above the valence band); the same site from a starting structure with bonded anions, 2.08 eV higher (its largest move is O's 0.96 Å, its shortest new contact is O–O at 1.58 Å and its highest filled level lies about 0.4 eV above the valence band).", "The remaining notes are on the crystal's structure and ground state.", "The crystal lies 6 meV per atom above another structure of this formula, a measured one (COD 2013549) in space group C2/m."]}, "run_times": {"this_property": ["The learned potential PET-OMat, relaxations of a supercell with a vacancy (87 atoms, 1 defect position): 2.2 min on 16 vCPUs (Intel Xeon).", "r²SCAN relaxation in a fixed cell, 13 runs (9 k-points): from 58 s (87 atoms, 6 steps) to 3.9 min (87 atoms, spin-polarised, 12 steps) on 16 vCPUs (AMD EPYC), summing to 26 min.", "r²SCAN single point, 18 runs (87 atoms, spin-polarised): from 60 s (9 k-points) to 3.0 min (18 k-points) on 16 vCPUs (AMD EPYC), summing to 24 min.", "r²SCAN single point, 2 runs (22 atoms): 13 s (36 k-points) and 17 s (72 k-points) on 4 vCPUs (AMD EPYC).", "Together these used 14 vCPU-hours.", "Its runs, timed or not, include those on the perfect crystal, but not any shared ones behind its element's energy."]}}